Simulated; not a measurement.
{"formula": "SrLa3Ru", "space_group": "Pm-3m", "property": "orbital make-up of the electronic states", "method": {"name": "r²SCAN, with Löwdin's projections of the states", "program": "our DFT code", "known_error": "In our tests on 61 crystals, our DFT code and VASP agreed within 0.05 eV on a centre and 1 point on a share nine times in ten, but another choice of orbitals often changes a share by 10 to 60% of itself, and typically moves a centre by 0.1 eV, or by 0.3 for an early metal's d and 0.7 for a metal's p."}, "notes": ["Our DFT code projects the states on free atoms' orbitals, made orthogonal by Löwdin's method, and our own script averages over energy, so counts and shares are approximate.", "A shell's centre is the mean energy of the middle 80% of its filled states, over all its element's atoms, and its marks are the means around their 10% and 90% points. Its count includes its share of the bonds, so a formally empty shell has one too.", "Energies are from the Fermi level, and states are counted down to −12 eV, or −17 for La 5d. A shell may have gaps between its marks, so its centre is a mean and needn't be a level. Weight in a distant band can pull a mark far out, and the centre too.", "Densities of states are of both spins, and are converged to about 5%, except beside narrow peaks and in dips. Those at the Fermi level are averaged over about 0.1 eV, so beside a steep edge they take in its tail.", "The rest of the states lies in shells that aren't named, such as most elements' outer s, or in no orbital, as between the atoms. Most metals' empty p shells aren't projected on, so their neighbours' counts and shares take in part of that weight.", "The empty d shell of Sr is projected on for the shares, and not for the counts.", "The d shells of Sr and La are wide enough to take in part of the neighbours' states, so their weight in the filled states and at the Fermi level can be too high.", "The f shell of La is empty in the free atom, so its count is mixed in from other states, and its weight in the filled states and at the Fermi level depends much on the projection."], "caution": "The crystal's structure or ground state is in some doubt; see the notes after the results.", "values": {"filled_shells": {"La 5d": {"electrons_per_atom": 2.2, "centre_eV": -1.54, "lower_mark_eV": -2.8, "upper_mark_eV": -0.3}, "La 4f": {"electrons_per_atom": 0.2, "centre_eV": -1.59, "lower_mark_eV": -2.6, "upper_mark_eV": -0.3}, "Ru 4d": {"electrons_per_atom": 7.4, "centre_eV": -2.38, "lower_mark_eV": -2.9, "upper_mark_eV": -1.3}}, "states_at_the_fermi_level_per_eV_per_atom": 0.8, "mean_states_per_eV_per_atom_in_ranges_from_the_fermi_level": {"−1.5 to 0 eV": 0.89, "−0.3 to 0 eV": 0.62, "0 to 0.3 eV": 1.66, "0 to 1.5 eV": 1.69}, "shares_at_the_fermi_level_percent": {"La 5d": 66, "Sr 4d": 12, "La 4f": 6, "Ru 4d": 4, "the rest": 13}, "states_at_the_fermi_level_per_eV_per_atom_of_its_element": {"Sr 4d": 0.48, "La 5d": 0.88, "La 4f": 0.076, "Ru 4d": 0.14}}, "structure": {"cell": {"a": 5.716}, "sites": [["Sr", "1a", 0, 0, 0], ["La", "3c", 0, 0.5, 0.5], ["Ru", "1b", 0.5, 0.5, 0.5]], "relaxed_in": "r²SCAN", "starting_structure": "a calculated one from the Open Quantum Materials Database"}, "ground_state": {"method": "r²SCAN", "program": "our DFT code", "energy_above_hull_meV_per_atom": 65, "magnetic_order": "none"}, "notes_on_the_results": {"notes": ["Within 1.5 eV of the Fermi level the density of states, per eV and atom and averaged over about 0.1 eV, is highest (2.08) at +1.35 eV. Within 1.5 eV of the Fermi level it is lowest (0.61) at −0.15 eV.", "The remaining notes are on the crystal's structure and ground state.", "Another structure of this formula, one from Alexandria in space group Cmmm, lies 11 meV per atom below the crystal."]}, "run_times": {"this_property": ["Our DFT code, r²SCAN single point with density of states, 2 runs (5 atoms, 6×6×6 k-mesh, 12×12×12 k-mesh for the density of states): 31 to 42 s each on 4 vCPUs (Intel Xeon).", "Of these, the runs added for the analysis of the shells (methods run: r²SCAN) used 2.1 vCPU-minutes.", "Of these, the runs added for the analysis of the Fermi level (methods run: r²SCAN) used 2.8 vCPU-minutes.", "A calculation may also rest on runs that weren't added for it."]}}